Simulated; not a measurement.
{"formula": "Ag3ZnF7", "space_group": "Cm", "property": "spontaneous polarisation and its reversal", "method": {"name": "r²SCAN, by the Berry phase along a path from a relaxed non-polar structure, at 0 K", "program": "The DFT code, with our own scripts for that structure, the path, the branch and the barrier", "known_error": "In our tests on 22 ferroelectric phases, the polarisation at 0 K was typically 28% from the one measured at finite temperature and usually too high, by half or more in all five with barriers under 5 meV per atom. At worst it was 6.6 times the measured one in SrBi₂Ta₂O₉ and 3.5 times in Sn₂P₂S₆, or 1.9 and 2.3 times other published values, which we took up only after seeing those misses. No measurement tests the barrier or the field."}, "notes": ["The polarisation is the change from the reference, a non-polar structure halfway to the reversed crystal, on the one branch that the Berry phase follows over 5 points of a path from there to the crystal, which are interpolated and not relaxed. It is the charge that this route carries, and one that moves other atoms, or turns whole molecules, can give another size or the opposite sign.", "The components add as vectors along the cell's oblique axes, and so aren't projections.", "The reference was relaxed with its symmetry held, and is given with its own axes, origin and order of sites.", "The shifts of the crystal's sites run from the reference to the crystal, and are measured from the mean of the F atoms.", "References were sought only in the crystal's primitive cell. An antipolar order that needs a larger cell wasn't tried, and could lie far lower, even below the crystal.", "The remaining notes are on the crystal's structure and ground state.", "r²SCAN can choose the wrong magnetic order, or give one to a crystal that really has none."], "caution": "Some of these results are doubtful; see the notes after them.", "values": {"spontaneous_polarisation_μC_per_cm2": 5.6, "switching_barrier_upper_bound_meV_per_atom": 0.1, "polar_well_depth_upper_bound_meV_per_atom": 0.1, "ideal_switching_field_upper_bound_MV_per_cm": null, "its_components_along_the_axes_μC_per_cm2": {"a": 3.4, "c": 6.0}, "quanta_between_branches_μC_per_cm2": {"a": 81.2, "c": 59.8}, "shifts_along_the_polarisation_Å": {"Ag1": 0.04, "Ag2": 0.05, "Zn": 0.04, "F1": -0.04, "F2": -0.01, "F3": -0.16, "F4": 0.06, "F5": 0.05}, "reference_band_gap_eV": 0.33, "reference_energy_above_the_crystal_meV_per_atom": 0.1, "reference_structure": {"space_group": "C2/m", "cell": {"a": 7.525, "b": 7.809, "c": 5.533, "beta": 113.73}, "sites": [["Ag", "2a", 0, 0, 0], ["Ag", "4h", 0, 0.2746, 0.5], ["Zn", "2b", 0, 0.5, 0], ["F", "2c", 0, 0, 0.5], ["F", "4i", 0.3365, 0, 0.2117], ["F", "8j", 0.1373, 0.299, 0.2414]]}}, "structure": {"cell": {"a": 7.563, "b": 7.767, "c": 5.572, "beta": 114.2}, "sites": [["Ag", "2a", 0, 0, 0], ["Ag", "4b", 0.0077, 0.2745, 0.5018], ["Zn", "2a", 0.5036, 0, 0.9999], ["F", "2a", 0.3341, 0, 0.1947], ["F", "2a", 0.6621, 0, 0.778], ["F", "2a", 0.9959, 0, 0.4585], ["F", "4b", 0.1429, 0.3019, 0.2446], ["F", "4b", 0.3713, 0.2045, 0.7591]], "relaxed_in": "r²SCAN", "starting_structure": "a calculated one from the Alexandria database"}, "ground_state": {"method": "r²SCAN", "program": "dft", "energy_above_hull_meV_per_atom": 63, "magnetic_order": "antiferromagnetic"}, "notes_on_the_results": {"notes": ["The energy hardly changes along the path, so the calculation can't tell whether the crystal is polar at all.", "No switching field is given, since the path doesn't rise clearly above the crystal.", "The path has a gap at every point that was calculated.", "The search went on to far references, which take a large shear, or a shift of over 1.2 Å for some atom or 0.56 Å as a root mean square, but any that DFT was given couldn't be relaxed, or changed too far as it relaxed.", "Of three far references that were found, DFT was given only the nearest two.", "The remaining notes are on the crystal's structure and ground state.", "Started from a learned potential's guess instead, DFT relaxes the crystal into another form, with space group P-1 and 13.65 Å³ per atom, which is 5 meV per atom lower.", "Without a U, the gap in r²SCAN of a compound with moments on an open d shell can be several times too narrow."]}, "run_times": {"this_property": ["r²SCAN relaxation, 8 runs (11 atoms): from 20 s (144 k-points, spin-polarised, 6 steps) to 78 s (144 k-points, spin-polarised, 15 steps) on 16 vCPUs, summing to 6.0 min.", "r²SCAN single point, 2 runs (11 atoms, spin-polarised): 11 s (245 k-points) and 35 s (567 k-points) on 16 vCPUs (Intel Xeon).", "r²SCAN single point with band energies, 2 runs (11 atoms, 245 k-points, spin-polarised): 17 s (bands at 30 k-points) and 35 s (bands at 224 k-points) on 16 vCPUs (Intel Xeon).", "r²SCAN single point with Berry-phase polarisation, 5 runs (11 atoms, 6×6×6 k-mesh, spin-polarised): 18 to 29 s each on 16 vCPUs (Intel Xeon), summing to 2.1 min.", "The learned potential PET-OMat, screening of polarisation-switching paths (11 atoms, 3 paths): 12 s on 4 vCPUs (AMD EPYC).", "Together these used 2.6 vCPU-hours."]}}